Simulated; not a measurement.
{"formula": "La2ZnRhO6", "space_group": "P2_1/c", "property": "surface energy and work function", "of": {"face": "(0 1 0)", "termination": "2 O, with La at 0.93 Å beneath it as cut"}, "method": {"name": "r²SCAN on a slab", "program": "dft", "known_error": "In our r²SCAN tests on four faces of Fe and Ni, work functions were 0.25 to 1.0 eV too low, and Fe's mean surface energy matched measurement; other magnets' are untested."}, "notes": ["The slab was started in the crystal's magnetic order, and no other was tried at the face.", "The surface stress is rough: in our test on one face of a metal, it went from 0.8 to 1.9 N/m with the mesh and the thickness.", "The moments are sizes, for each element's outermost atoms, however deep those lie. Each is within a sphere whose radius is about 0.4 of its atom's shortest bond, so a change in that bond at the face changes the value by that alone.", "The cut breaks 13.7 La–O (2.52 to 2.66 Å), 4.6 Rh–O (1.99 Å) and 4.6 Zn–O (2.06 Å) bonds per nm², for the two new faces together.", "The slab is bare and stoichiometric. A learned potential (PET-OMat) chose its cut and starting positions, from which r²SCAN relaxed it. A reconstruction may have been missed, and no other thickness was tried.", "The remaining notes are on the crystal's structure and ground state.", "r²SCAN can choose the wrong magnetic order, or give one to a crystal that really has none."], "caution": "The crystal's structure or ground state is in some doubt; see the notes after the results.", "structure": {"cell": {"a": 5.586, "b": 5.672, "c": 9.612, "beta": 125.11}, "sites": [["La", "4e", 0.2369, 0.0471, 0.7486], ["Zn", "2a", 0, 0, 0], ["Rh", "2d", 0.5, 0, 0.5], ["O", "4e", 0.1604, 0.2066, 0.4527], ["O", "4e", 0.2572, 0.7153, 0.4559], ["O", "4e", 0.3394, 0.0186, 0.2549]], "relaxed_in": "r²SCAN", "starting_structure": "a measured one from the Crystallography Open Database", "slab": {"atoms": 40, "thickness_A": 11.3, "surface_cell": {"a": 5.59, "b": 7.86, "gamma": 90.4}}}, "values": {"surface_energy_J_per_m2": 1.31, "work_function_eV": 5.15, "tensile_surface_stress_averaged_over_directions_N_per_m": 0.4, "outer_atoms_move_out_from_slab_middle_A": {"O": {"least": -0.34, "greatest": -0.21}}, "moment_within_spheres_of_topmost_atoms_μB": {"Rh": 0.5}, "their_moment_within_spheres_in_the_crystal_μB": {"Rh": 0.52}}, "ground_state": {"method": "r²SCAN", "program": "dft", "energy_above_hull_meV_per_atom": 0, "magnetic_order": "ferromagnetic", "kind_of_order_is_decided_in_this_method": false}, "notes_on_the_results": {"notes": ["The slab has a gap of 0.13 eV, at whose middle the Fermi level is taken.", "Another cut of this face gives 1.34 J/m².", "The remaining notes are on the crystal's structure and ground state.", "The magnetic order is undecided, since the lowest states are too close to rank with confidence.", "The gap depends on the order: in r²SCAN and on the same k-points, another state, with opposed spins and no net moment, has a gap of 0.30 eV.", "Without a U, the gap in r²SCAN of a compound with moments on an open d shell can be several times too narrow.", "The ground state leaves out spin–orbit coupling, which is strong on Rh, and can change or remove the moments, and with them the order and any gap."]}, "run_times": {"this_property": ["The learned potential PET-OMat, first guess at the structure, which DFT may not use (20 atoms): 9 s on 4 vCPUs (AMD EPYC).", "The learned potential PET-OMat, screening and relaxations of candidate slabs, 3 runs (at most 96 atoms): from 2.0 min (1 face) to 6.5 min (14 faces) on 16 vCPUs (AMD EPYC), summing to 11 min.", "r²SCAN relaxation in a fixed cell, 4 runs (spin-polarised, cell with vacuum): from 4.9 min (40 atoms, 35 k-points, 14 steps) to 7.8 min (80 atoms, 20 k-points, 9 steps) on 16 vCPUs (AMD EPYC), summing to 24 min.", "r²SCAN relaxation in a fixed cell (40 atoms, 35 k-points, spin-polarised, cell with vacuum, 8 steps): 11 s on one H100 GPU.", "r²SCAN single point, 7 runs (spin-polarised): from 46 s (20 atoms, 840 k-points) to 5.4 min (40 atoms, 100 k-points, cell with vacuum) on 16 vCPUs, summing to 18 min.", "r²SCAN single point (80 atoms, 35 k-points, spin-polarised, cell with vacuum): 10 s on one H100 GPU.", "r²SCAN single point with band energies, 2 runs (40 atoms, 70 k-points, bands at 29 k-points, spin-polarised, cell with vacuum): 4.9 to 6.0 min each on 16 vCPUs (AMD EPYC).", "Together these used 17 vCPU-hours and 20 s of an H100.", "These runs were for 5 cuts of its faces together."]}}